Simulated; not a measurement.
{"formula": "NaCl", "space_group": "Fm-3m", "property": "a first look at the mean thermal expansion and, from orthorhombic up, each axis's", "method": {"name": "quasi-harmonic phonons in a learned potential, starting from the crystal as relaxed in r²SCAN", "program": "the learned potential PET-OMAD", "settings": {"potential": "PET-OMAD"}, "run_in": "PET-OMAD", "by_quantity": ["bulk modulus: PET-OMAD, Reuss's bound at 300 K, on a structure that the potential relaxed and DFT didn't", "Grüneisen parameter, linear thermal expansion: PET-OMAD, quasi-harmonic to first order, on a structure that the potential relaxed and DFT didn't, at 300 K", "heat capacity: PET-OMAD, quasi-harmonic to first order, at constant pressure, on a structure that the potential relaxed and DFT didn't, at 300 K"], "in_general": "The potential, not DFT, relaxes the crystal, whose phonons are calculated with it pulled and pushed. Grüneisen's relation gives the expansion, at the volume of 0 K. A potential's phonons can change erratically with strain. Which axis expands most is often wrong. The potential gives the forces and stresses. Our own scripts relax the crystal and take its compliance and force constants by finite differences, phonopy interpolates those, and the scripts sum over the modes.", "caveats": ["This first-order formula was chosen here over the full quasi-harmonic one because it matched measured expansions better, and this crystal may have been among those compared."]}, "values": {"mean_linear_thermal_expansion_at_300_K_by_a_learned_potential_in_10⁻⁶/K": 40.5, "mean_linear_thermal_expansion_from_300_to_1000_K_by_a_learned_potential_in_10⁻⁶/K": null, "mean_Grüneisen_parameter_at_300_K_by_a_learned_potential": 1.67, "thermal_pressure_coefficient_at_300_K_by_a_learned_potential_in_MPa/K": 2.96, "Reuss_bulk_modulus_at_300_K_by_a_learned_potential_in_GPa": "22.7 (and 25.3 at 0 K without vibrations)", "heat_capacity_at_constant_pressure_at_300_K_by_a_learned_potential_in_J/(K·mol_of_atoms)": 25.4, "thermal_expansion_along_a_at_300_K_by_a_learned_potential_in_10⁻⁶/K": 40.5, "thermal_expansion_along_b_at_300_K_by_a_learned_potential_in_10⁻⁶/K": 40.5, "thermal_expansion_along_c_at_300_K_by_a_learned_potential_in_10⁻⁶/K": 40.5}, "structure": {"cell": {"a": 5.606}, "sites": [["Na", "4a", 0, 0, 0], ["Cl", "4b", 0.5, 0.5, 0.5]], "relaxed_in": "r²SCAN", "starting_structure": "a measured one from the Crystallography Open Database"}, "notes_on_the_results": {"notes": ["Thermal expansion, quasi-harmonic to first order, in the learned potential PET-OMAD, which learned PBEsol. The potential itself relaxed the crystal, to 22.02 Å³ per atom, and every value here is for that structure, which DFT didn't relax. The phonons are on a dense mesh, with the crystal pulled and pushed a little. It leaves out electrons, spins, defects, melting and other changes of phase, and any anharmonicity beyond the modes' shift with strain.", "At 300 K the mean linear coefficient is 40.5 × 10⁻⁶/K. The mean coefficient is 29.2 at 100 K, 38.3 at 200 K, 41.2 at 400 K and 41.6 at 500 K. By 700 K its mean length has changed by over 1.7%, beyond which this first-order theory isn't trusted. At face value, and if the crystal stays solid, it gives an average of 41.7 from 300 to 1000 K, which isn't counted as a result. The modes and the stiffness are kept as at 0 K, so a real crystal's coefficient usually rises further when hot.", "At 300 K the coefficient is the mean Grüneisen parameter, 1.67, times the heat capacity, 1.78 J/(K cm³), over three times the bulk modulus, 24.4 GPa by Reuss's bound, all at the volume that zero-point motion gives at 0 K. The first two multiply to the thermal pressure coefficient, by which the pressure rises at fixed volume: 2.96 MPa/K.", "The lowest third of the modes, at 93 cm⁻¹ on average and with 64% of their kinetic energy on Cl, have a Grüneisen parameter of 1.07, and add 8.8 × 10⁻⁶/K to the mean coefficient. For the middle third (143 cm⁻¹, 52% on Na) those are 1.87 and 15.2, and for the highest (181 cm⁻¹, 62% on Na) 2.08 and 16.4.", "Zero-point motion changes the static crystal's volume by +1.34%, and warming to 300 K by a further +2.66%. That takes the bulk modulus from the static crystal's 25.3 GPa to 22.7. The heat capacity at 300 K is 24.0 J/(K·mol of atoms) at constant volume, and 25.4 at constant pressure."]}, "run_times": {"this_calculation": ["The learned potential PET-OMAD, relaxation (2 atoms): 9 s on 4 vCPUs (AMD EPYC).", "The learned potential PET-OMAD, relaxation, and quasi-harmonic phonons in supercells (2-atom unit cell): 37 s on 4 vCPUs (AMD EPYC).", "Together these used 3.1 vCPU-minutes."]}}